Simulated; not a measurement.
{"formula": "HfTa2", "space_group": "P6_3/mmc", "property": "phonon-limited electrical resistivity", "method": {"name": "Harmonic phonons and their coupling to the electrons by linear response in r²SCAN, without spin–orbit coupling, and then the Boltzmann equation, whose result our own script scales to the converged plasma energy", "program": "dft", "known_error": "In our tests it gave 0.35 to 1.6 times the measured resistivities of 37 compounds, and typically 0.85 times."}, "notes": ["Its metals are perfectly ordered here, and a real alloy of them may not be. The resistivity is the ordered model's. Scattering by disorder is left out, and can far outweigh the phonons', so the disordered alloy's may be many times higher.", "The mesh of phonons stands for a supercell 11 Å wide. The electrons' smearing of 0.4 eV, with which the phonons were calculated, can hide a weak charge-density wave. For the sums over the Fermi surface, the phonons and their coupling were interpolated onto a much denser mesh.", "The resistivity that is given without an axis is the inverse of the conductivity's mean over directions, the mean free path is a mean too, and the plasma energy a root mean square.", "Spin fluctuations are left out, and if they are strong here they would add to the resistivity. Spin–orbit coupling is left out, which may matter with Ta.", "In our tests on 20 superconductors, λ in r²SCAN was typically 1.5 times the value inferred from experiment."], "caution": "Some of these results are doubtful; see the notes after them.", "values": {"resistivity_300K_microohm_cm": 130, "resistivity_by_axis_300K_microohm_cm": {"a": 120, "c": 160}, "resistivity_rise_300K_percent_per_K": 0.34, "resistivity_77K_microohm_cm": 28, "resistivity_of_8nm_wire_along_best_of_three_axes_300K_microohm_cm": 130, "current_weighted_mean_free_path_300K_nm": 1.0, "drude_lifetime_300K_fs": 3.6, "electronic_thermal_conductivity_by_wiedemann_franz_300K_W_per_m_K": 5.6, "plasma_energy_eV": 3.2, "plasma_energy_by_axis_eV": {"a": 3.4, "c": 2.9}, "root_mean_square_fermi_speed_1e6_m_per_s": 0.22, "states_of_both_spins_at_fermi_level_per_eV_per_atom": 1.68, "electron_phonon_coupling_lambda": 1.12, "transport_electron_phonon_coupling": 1.17, "phonon_energy_below_which_half_of_the_transport_coupling_lies_meV": 10, "phonon_energy_below_which_half_of_the_resistivity_at_77K_lies_meV": 9.4}, "structure": {"cell": {"a": 5.537, "c": 8.902}, "sites": [["Hf", "4f", "1/3", "2/3", 0.0631], ["Ta", "2a", 0, 0, 0], ["Ta", "6h", 0.8292, 0.6584, 0.25]], "relaxed_in": "r²SCAN", "starting_structure": "a calculated one from the Open Quantum Materials Database"}, "ground_state": {"method": "r²SCAN", "program": "dft", "energy_above_hull_meV_per_atom": 70, "magnetic_order": "none"}, "notes_on_the_results": {"notes": ["In μΩ cm, the resistivity is 1207 times the transport coupling, λ_tr, over the square of the plasma energy in eV, times 0.98 for how fully 300 K excites the phonons, and times 0.99 for the rest: the current favours the states that scatter least, and the bands change within kT of the Fermi level. The rise with temperature and the value at 77 K are by Ziman's formula, which at 77 K lay 10 to 80% above the full Boltzmann equation in our tests.", "The mean free path is so short that a real crystal's resistivity would begin to saturate, below the value given. The wire is a square one along a, the best of three directions at right angles, whose walls scatter every electron diffusely. Wires in other directions may differ: in our two tests on cubic metals, they gave up to 7% more in NiAl, and about twice as much in ReO₃.", "The mean free path isn't scaled to the converged plasma energy, and its convergence with the mesh for the Fermi surface wasn't checked. With an eighth of the points on the mesh for the Fermi surface, the resistivity comes out 1% higher, and the wire's differs by 1%. The full mesh's density of states is within 3% of the converged one. The phonons' own mesh wasn't refined."]}, "run_times": {"this_property": ["r²SCAN single point, 2 runs (12 atoms): 10 s (48 k-points) and 33 s (486 k-points) on 4 vCPUs (Intel Xeon).", "r²SCAN relaxation (12 atoms, 245 k-points, 3 steps): 15 s on 16 vCPUs (Intel Xeon).", "r²SCAN DFPT electron–phonon coupling with its ground state, Boltzmann resistivity and Eliashberg equations (12 atoms, 6×6×6 k-mesh, 2×2×2 q-mesh, 16×16×16 fine k- and q-mesh): 32 min on 60 vCPUs (Intel Xeon).", "Together these used 32 vCPU-hours."]}}